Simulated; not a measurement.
{"formula": "K4SnAs2F14", "space_group": "P-1", "property": "spin–orbit splittings at the band edges", "method": {"name": "r²SCAN with spin–orbit coupling", "program": "dft", "known_error": "In our tests on 11 semiconductors with no atom heavier than tellurium, r²SCAN's split-off energies were typically 5% under the measured ones (in Carrier and Wei, arXiv:cond-mat/0403409), while its gaps are usually too narrow, and its spin splittings have had only one test against measurement (Sakano et al., arXiv:1205.3005)."}, "notes": ["The bands, and so the gap, were made self-consistent with spin–orbit coupling, with no atom moved.", "The crystal has an inversion, which with time reversal keeps every level twofold, so no band's spins are split.", "Coordinates of k are in the reciprocal axes of the conventional cell.", "The remaining notes are on the crystal's structure and ground state.", "The gap of a halide in r²SCAN is typically 25 to 35% too narrow, by our tests."], "values": {"r²SCAN_gap_without_the_coupling_eV": 5.39, "r²SCAN_gap_with_the_coupling_eV": 5.38, "valence_top_at": "zone-boundary point k = (0.5, −0.5, 0.5)", "conduction_bottom_at": "zone-boundary point k = (0.5, −0.5, 0)", "valence_spin_splitting_meV": 0, "valence_spin_splitting_coefficient_α_eV_Å": 0, "conduction_spin_splitting_meV": 0, "conduction_spin_splitting_coefficient_α_eV_Å": 0}, "structure": {"cell": {"a": 6.732, "b": 7.258, "c": 7.588, "alpha": 92.51, "beta": 90.56, "gamma": 115}, "sites": [["K", "2i", 0.1542, 0.249, 0.5874], ["K", "2i", 0.2911, 0.5578, 0.1334], ["Sn", "1a", 0, 0, 0], ["As", "2i", 0.3623, 0.7867, 0.6716], ["F", "2i", 0.052, 0.7585, 0.0531], ["F", "2i", 0.0818, 0.6096, 0.6695], ["F", "2i", 0.1257, 0.127, 0.2345], ["F", "2i", 0.2644, 0.9219, 0.5061], ["F", "2i", 0.2888, 0.1335, 0.8913], ["F", "2i", 0.4023, 0.5752, 0.7972], ["F", "2i", 0.415, 0.6611, 0.483]], "relaxed_in": "r²SCAN", "starting_structure": "a guess, made by putting other elements into another crystal's structure, and relaxing or resizing it with learned potentials"}, "ground_state": {"method": "r²SCAN", "program": "dft", "energy_above_hull_meV_per_atom": 0, "magnetic_order": "none"}, "notes_on_the_results": {"notes": ["Without the coupling, neither edge is a threefold level that lies clear of the other bands, so no split-off energy is given."]}, "run_times": {"this_property": ["r²SCAN+SOC single point with band energies (21 atoms, 36 k-points, with a search for the band edges over many further k-points): 19 s on 16 vCPUs (AMD EPYC)."]}}